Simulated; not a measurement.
{"formula": "Si5O(PO4)6", "space_group": "R-3", "property": "vacancy", "of": {"defect": "O vacancy", "site": ["O", "18f", 0.0647, 0.2092, 0.9593], "charge": 0}, "method": {"name": "r²SCAN supercell, relaxed in a fixed cell", "program": "dft", "known_error": "In 25 pure metals the vacancy's energy was 0.3 eV from the measured one on average and up to 1.1 eV off, and O's in twelve oxides 0.8 eV and up to 1.9; no alloy or metallic compound was checked, and of magnetic compounds only two oxides, whose O vacancies were 0.3 and 0.9 eV too high."}, "notes": ["It is in a supercell of 108 atoms that repeats every 9.3 Å.", "In the compound the chemical potential of O is at most its element's, and wherever it is lower, the vacancy costs less by as much.", "Only the neutral defect was calculated, though in a crystal with a gap a charged one may cost less.", "An element's sites are numbered in the order in which the structure lists them.", "The remaining notes are on the crystal's structure and ground state.", "The gap in r²SCAN is typically 20 to 30% too narrow, by our tests."], "structure": {"cell": {"a": 7.868, "c": 24.196}, "sites": [["Si", "3a", 0, 0, 0], ["Si", "6c", 0, 0, 0.1799], ["Si", "6c", 0, 0, 0.4342], ["P", "18f", 0.0191, 0.2856, 0.9075], ["O", "3b", 0, 0, 0.5], ["O", "18f", 0.0206, 0.8188, 0.4101], ["O", "18f", 0.0647, 0.2092, 0.9593], ["O", "18f", 0.0804, 0.8742, 0.7783], ["O", "18f", 0.0828, 0.87, 0.1374]], "relaxed_in": "r²SCAN", "starting_structure": "a calculated one from the Materials Project"}, "values": {"formation_energy_with_its_atom_put_in_its_element_eV": 4.89, "the_same_with_no_atom_moved_eV": 5.58, "element_as": "O₂ molecules", "change_of_net_moment_muB": 0.0}, "ground_state": {"method": "r²SCAN", "program": "dft", "energy_above_hull_meV_per_atom": 0, "magnetic_order": "none"}, "notes_on_the_results": {"notes": ["Of the sites that DFT relaxed, the cheapest is O3.", "Relaxing moves the nearest atoms: 1 P by 0.21 Å inwards; 1 Si by 0.05 Å outwards.", "The crystal's gap in r²SCAN is 6.69 eV, and the vacancy leaves 2.0 electrons in it, about 1.2 eV above the valence band. Further filled levels lie up to about 0.1 eV above the valence band.", "A learned potential (PET-OMat) gave DFT its first guesses, and found no other low minimum by pushing the atoms around this vacancy. Also relaxed: O4, 0.01 eV higher (its largest move is O's 0.30 Å and its highest filled level lies about 1.1 eV above the valence band); O5, 0.01 eV higher (its largest move is O's 0.35 Å and its highest filled level lies about 1.0 eV above the valence band); O2, 0.39 eV higher (its largest move is O's 0.39 Å and its shortest new contact is P–Si at 2.43 Å); O1, 0.61 eV higher."]}, "run_times": {"this_property": ["The learned potential PET-OMat, relaxations of a supercell with a vacancy (107 atoms, 5 defect positions): 3.2 min on 16 vCPUs (Intel Xeon).", "r²SCAN relaxation in a fixed cell, 9 runs (6 k-points): from 25 s (107 atoms, 7 steps) to 68 s (107 atoms, 8 steps) on 16 vCPUs, summing to 6.4 min.", "r²SCAN single point, 24 runs (107 atoms): from 19 s (6 k-points) to 76 s (6 k-points, spin-polarised) on 16 vCPUs, summing to 14 min.", "r²SCAN single point, 2 runs (36 atoms): 40 s (18 k-points) and 50 s (36 k-points) on 4 vCPUs (Intel Xeon).", "Together these used 6.5 vCPU-hours.", "Its runs, timed or not, include those on the perfect crystal, but not any shared ones behind its element's energy."]}}